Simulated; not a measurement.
{"formula": "Sc3Hf4Zr2", "space_group": "P-1", "property": "plasma frequency and Fermi velocity", "method": {"name": "r²SCAN", "program": "The DFT code and BoltzTraP2 26.3.1", "known_error": "In our tests on 28 metals, its plasma frequencies missed the measured ones by 13% in the median and were mostly too high, most of all in the magnets Fe and FeSn, at 1.7 and 2.6 times the measured."}, "notes": ["BoltzTraP2 interpolated the bands from 2059 irreducible k-points. The sums over the Fermi surface are at 300 K, without spin–orbit coupling. The plasma frequency is Drude's, unscreened. All electrons are taken to have one mean free path λ, which isn't calculated. Correlations that make electrons heavier are left out."], "structure": {"cell": {"a": 6.35, "b": 7.792, "c": 8.704, "alpha": 79.68, "beta": 89.89, "gamma": 78.15}, "sites": [["Sc", "2i", 0.0814, 0.1737, 0.2172], ["Sc", "2i", 0.1722, 0.8174, 0.4569], ["Sc", "2i", 0.2536, 0.5029, 0.9992], ["Hf", "2i", 0.0009, 0.4958, 0.6678], ["Hf", "2i", 0.094, 0.1376, 0.8765], ["Hf", "2i", 0.3295, 0.1863, 0.5441], ["Hf", "2i", 0.4195, 0.8323, 0.778], ["Zr", "2i", 0.4138, 0.8543, 0.1208], ["Zr", "2i", 0.4995, 0.5011, 0.3314]], "relaxed_in": "r²SCAN", "starting_structure": "a calculated one from the Alexandria database"}, "values": {"plasma_frequency_eV": 1.98, "rms_fermi_velocity_1e5_m_per_s": 2.09, "resistivity_times_mean_free_path_1e-16_ohm_m2": 28.7, "lowest_plasma_frequency_eV": 1.64, "highest_plasma_frequency_eV": 2.23, "resistivity_times_mean_free_path_along_best_axis_1e-16_ohm_m2": 23.3, "resistivity_times_mean_free_path_along_worst_axis_1e-16_ohm_m2": 35.7}, "ground_state": {"method": "r²SCAN", "program": "dft", "energy_above_hull_meV_per_atom": 44, "magnetic_order": "none"}, "notes_on_the_results": {"notes": ["The plasma frequency is 2.23 eV at 8° from b, 2.00 at 6° from the normal to the bc plane and 1.64 at 5° from the normal to the ab plane, with a root mean square of 1.98. On their own k-mesh, these sums have 0.78 states per eV and atom at the Fermi level.", "The resistivity times λ is 23.3 × 10⁻¹⁶ Ω m² at 9° from b, 29.6 at 7° from the normal to the bc plane and 35.7 at 9° from the normal to the ab plane, with a harmonic mean of 28.7."]}, "run_times": {"this_property": ["r²SCAN single point with band energies, 8 runs (18 atoms, 120 k-points): from 31 s (bands at 281 k-points) to 2.9 min (bands at 1,029 k-points) on 16 vCPUs, summing to 12 min.", "BoltzTraP2, band interpolation and Boltzmann transport, 4 runs (18 atoms, 12 bands): from 4 s (281 irreducible k-points) to 19 s (2,059 irreducible k-points) on 4 vCPUs (AMD EPYC), summing to 33 s.", "Together these used 3.3 vCPU-hours."]}}